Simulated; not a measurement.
{"formula": "Cr3SBr4Cl3", "space_group": "P3m1", "property": "band gap", "method": {"name": "HSE06, without phonons or spin–orbit coupling", "program": "dft", "known_error": "In our tests on 44 magnetic insulators of 3d metals, HSE06 missed the measured gap, mostly an edge of absorption, by 0.7 eV on average, and was usually too wide."}, "notes": ["The least direct gap is taken within one spin.", "HSE06's band edges were sought on its k-mesh, at points where the ground state's bands lie at or near their edges, and where its own levels pointed to a narrower gap. So a place that symmetry doesn't fix is usually taken from those bands, and is only rough.", "Excitations within a partly filled d shell can absorb light far below this gap.", "Coordinates of k are in the reciprocal axes of the conventional cell.", "The remaining notes are on the crystal's structure and ground state.", "r²SCAN+U+rVV10 can choose the wrong magnetic order, or give one to a crystal that really has none."], "values": {"band_gap_eV": 2.74, "gap_type": "indirect", "valence_top_at": "K", "conduction_bottom_at": "L", "least_direct_gap_eV": 2.84, "least_direct_gap_at": "near k = (0.44, 0.13, 0)", "sizes_of_the_largest_moments_within_atomic_spheres_μB": {"Cr": 2.85, "S": 0.19}}, "structure": {"cell": {"a": 7.103, "c": 5.898}, "sites": [["Cr", "3d", 0.1639, 0.8361, 0], ["S", "1a", 0, 0, 0.2093], ["Br", "1b", "1/3", "2/3", 0.7366], ["Br", "3d", 0.8355, 0.1645, 0.7511], ["Cl", "3d", 0.4916, 0.5084, 0.2153]], "relaxed_in": "r²SCAN+U+rVV10 (U = 1 eV on Cr)", "starting_structure": "a calculated one, made by putting other elements into a structure from the Materials Project or the Crystallography Open Database and relaxing it with the learned potential PET-OMat"}, "ground_state": {"method": "r²SCAN+U+rVV10", "program": "dft", "energy_above_hull_meV_per_atom": 30, "band_gap_eV": 1.79, "magnetic_order": "ferromagnetic"}, "notes_on_the_results": {"notes": ["Both edges belong to the majority spin."]}, "run_times": {"this_property": ["HSE06 single point with band energies (11 atoms, 36 k-points, bands at 5 k-points, spin-polarised): 65 s on 16 vCPUs (Intel Xeon)."]}}